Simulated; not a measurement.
{"formula": "V3OF5", "space_group": "C2/m", "property": "band gap and magnetic moments under pressure", "method": {"name": "r²SCAN+U (U = 1 eV on V), from cells of slightly less and more volume with the shape and atoms relaxed, at 0 K", "program": "dft", "known_error": "In our tests of r²SCAN on nine mostly stiff crystals without moments, the gap's dE/d ln V was on average 1.0 eV from the measured one and its dE/dP 7 meV per GPa, though a soft crystal's error per GPa can be many times that, and those tests say nothing of a magnet's slopes."}, "notes": ["The remaining notes are on the crystal's structure and ground state.", "In our tests on five chlorides and bromides, the gap in r²SCAN with a U was up to 1.5 eV too narrow. We have tested no fluoride, whose gap may be several eV too narrow.", "r²SCAN+U can choose the wrong magnetic order, or give one to a crystal that really has none."], "caution": "Some of these results are doubtful; see the notes after them.", "values": {"gap_slope_with_pressure_meV_per_GPa": -7.9, "gap_slope_with_log_volume_eV": 0.99, "least_direct_gap_slope_with_log_volume_eV": 1.0, "log_moment_slope_with_log_volume": 0.16, "hydrostatic_bulk_modulus_GPa": 126}, "structure": {"cell": {"a": 9.179, "b": 6.804, "c": 7.313, "beta": 110.74}, "sites": [["V", "2a", 0, 0, 0], ["V", "2c", 0, 0, 0.5], ["V", "4i", 0.3153, 0, 0.3382], ["V", "4i", 0.3353, 0, 0.8309], ["O", "4i", 0.0964, 0, 0.2937], ["F", "4g", 0, 0.3013, 0], ["F", "4i", 0.2324, 0, 0.0368], ["F", "4i", 0.4457, 0, 0.6336], ["F", "8j", 0.1681, 0.1999, 0.663]], "relaxed_in": "r²SCAN+U (U = 1 eV on V)", "starting_structure": "a calculated one from the Alexandria database"}, "ground_state": {"method": "r²SCAN+U", "program": "dft", "energy_above_hull_meV_per_atom": 31, "band_gap_eV": 0.28, "magnetic_order": "antiferromagnetic"}, "notes_on_the_results": {"notes": ["With 1% less and more volume (steps of 0.01 in ln V), and the shape and atoms relaxed, in the same magnetic order, the pressure changes by +1.29 and −1.23 GPa, which is a bulk modulus of 126 GPa. Each 1% of volume changes a by 0.25%, b by 0.42% and c by 0.37%, and the angles too.", "The r²SCAN+U gap changes by −9 meV when squeezed and by +11 meV when stretched, so dE/d ln V is 0.99 eV and dE/dP is −7.9 meV per GPa.", "The gap stays direct, so the least direct gap has nearly the same slope.", "The integral of the spin density's size, which is 0.92 μB per atom, changes by −0.16% when squeezed and by +0.16% when stretched, so d ln m/d ln V is 0.16.", "A slope of under 1 eV in the volume is within the method's error, so even its sign is unsure."]}, "run_times": {"this_property": ["r²SCAN+U relaxation in a fixed cell, 9 runs (36 atoms, 105 k-points, spin-polarised): from 56 s (1 step) to 1.8 min (5 steps) on 16 vCPUs (AMD EPYC), summing to 13 min.", "r²SCAN+U single point with band energies, 3 runs (36 atoms, 105 k-points, spin-polarised): from 67 s (bands at 165 k-points) to 2.1 min (bands at 187 k-points) on 16 vCPUs (AMD EPYC), summing to 5.2 min.", "Together these used 4.9 vCPU-hours."]}}